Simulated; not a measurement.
{"formula": "Sr7Ca", "space_group": "P-6m2", "property": "Bader charges", "method": {"name": "r²SCAN, with Bader's analysis of the density", "program": "our DFT code", "known_error": "In our tests on over 100 crystals, our DFT code's and VASP's mean charges of an element differed by 0.01 e in the median, and by about 0.3 e at most, in perchlorates, where our DFT code's match a calculation with all the electrons."}, "notes": ["Sites are numbered by element in the order of the structure's list, and are given only where an element's atoms differ by 0.05 e or more.", "A Bader charge is not an oxidation state: in a salt it's usually smaller, and in an alloy it also counts how the atoms share the space.", "Our own script averages the atoms' charges, and gives any maximum of the density on a bond between two like atoms of a non-metal or metalloid to those atoms."], "caution": "Some of these results are doubtful; see the notes after them.", "structure": {"cell": {"a": 8.522, "c": 6.948}, "sites": [["Sr", "1a", 0, 0, 0], ["Sr", "3j", 0.4985, 0.5015, 0], ["Sr", "3k", 0.8335, 0.1665, 0.5], ["Ca", "1d", "1/3", "2/3", 0.5]], "relaxed_in": "r²SCAN", "starting_structure": "a calculated one from the Alexandria database"}, "values": {"mean_charges_e": null}, "ground_state": {"method": "r²SCAN", "program": "our DFT code", "energy_above_hull_meV_per_atom": 0, "magnetic_order": "ferromagnetic"}, "notes_on_the_results": {"notes": ["A run for this analysis departs from the ground state's: the energy differs by over 25 meV per atom. So one of the two isn't converged, or they are in different states. For that reason its figures, which follow, don't count as the crystal's values.", "Bader charges, in e, as each element's mean: Sr +0.22 and Ca −1.34.", "The density has maxima away from the nuclei, whose 0.16 electrons per formula unit belong to no atom.", "Where an element's atoms differ, their charges by site are: Sr1 −0.57, Sr2 +0.38 and Sr3 +0.31.", "The atoms' regions have mean volumes, in Å³, of: Sr 50.3 and Ca 81.1.", "The remaining notes are on the crystal's structure and ground state.", "DFT often gives a metal weak moments that the real one lacks, so this one's may not be real."]}, "run_times": {"this_property": ["Our DFT code, r²SCAN single point with Bader charges, 2 runs (8 atoms, 252 k-points, spin-polarised): 6.6 to 8.3 min each on 4 vCPUs (AMD EPYC)."]}}